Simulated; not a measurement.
{"formula": "BaCoGe3", "space_group": "I4mm", "property": "relaxed structure and formation energy", "method": {"name": "r²SCAN", "program": "dft", "known_error": "On magnetic metals in our tests, it missed measured formation enthalpies by 0.08 eV per atom and volumes by 2% on average. Its competing phases and elements may have used any of our builds. Put on one zero, their energies agreed within 0.13 meV per atom in nine of ten, but about one magnetic run in fifty ended in another state."}, "notes": ["A learned potential took the relaxation's first steps, and DFT finished it. No distortion of lower symmetry was looked for, except any that an order of spins or orbitals brings, so the crystal may be unstable against one.", "The hull is built from a list of measured and predicted phases of these elements, in the same method. Most of those were relaxed by a learned potential and then loosely by DFT, which in a few left the potential's cell as it was.", "In our tests the cohesive energies of 22 transition metals missed by 0.4 eV per atom on average, and a compound carries its elements' errors in proportion.", "The states at the Fermi level are averaged over about 0.1 eV.", "A label such as Ge1 counts that element's sites, in the structure's order.", "The formation energy is relative to bcc Ba, ferromagnetic fcc Co (lower in r²SCAN than its usual form) and diamond Ge.", "Our list of phases has no other structure of this formula, so none was compared.", "r²SCAN puts the magnetic metals Cr, Fe and Co too low in energy beside many of their compounds, so one that has been made can seem unstable, most of all where that element is among its competing phases. In our tests, the formation energies of CoSb, Co₂P, Zr₂Co, HfCo₂, FeGe, FeSi and Cr₃Si lay about 0.1 to 0.2 eV per atom above measured ones, but those of Pt's alloys with Cr or Fe (CrPt₃, FePt, FePt₃ and Fe₃Pt) lay about as far below."], "caution": "Some of these results are doubtful; see the notes after them.", "structure": {"cell": {"a": 4.467, "c": 10.113}, "sites": [["Ba", "2a", 0, 0, 0], ["Co", "2a", 0, 0, 0.3476], ["Ge", "2a", 0, 0, 0.5874], ["Ge", "4b", 0, 0.5, 0.2518]], "relaxed_in": "r²SCAN", "before_relaxation": {"source": "a calculated one from the Open Quantum Materials Database", "space_group": "I4mm", "cell": {"a": 4.485, "c": 10.171}, "sites": [["Ba", "2a", 0, 0, 0], ["Co", "2a", 0, 0, 0.3459], ["Ge", "2a", 0, 0, 0.5818], ["Ge", "4b", 0, 0.5, 0.2512]]}}, "values": {"formation_energy_eV_per_atom": -0.3, "energy_above_hull_meV_per_atom": 120, "cohesive_energy_eV_per_atom": 3.98, "band_gap_eV": 0.0, "states_at_fermi_level_per_eV_per_atom": 0.38, "unenhanced_sommerfeld_coefficient_mJ_per_K2_per_mol_of_atoms": 0.9, "density_g_per_cm3": 6.82, "volume_Å3_per_atom": 20.18, "magnetic_order": "antiferromagnetic", "kind_of_order_is_decided_in_this_method": true, "net_moment_μB_per_formula_unit": 0.0, "dimensions_of_bonding": 3, "is_polar": true, "nearest_neighbours_Å": {"Co–Ge": 2.42, "Ba–Ge": 3.28}, "neighbours": {"Ba": "12 Ge (4 at 3.28, 4 at 3.36 and 4 at 3.39 Å) and 5 Co (4 at 3.51 and 1 at 3.52 Å)", "Co": "5 Ge (1 at 2.42 and 4 at 2.43 Å) and 5 Ba (4 at 3.51 and 1 at 3.52 Å)", "Ge1": "1 Co at 2.42 Å, 4 Ge at 2.78 Å and 4 Ba at 3.28 Å", "Ge2": "2 Co at 2.43 Å (133° apart), 2 Ge at 2.78 Å and 4 Ba (2 at 3.36 and 2 at 3.39 Å) [4 more Ge at 3.16 Å]"}, "lowest_mixture_of_other_formulas": [{"formula": "BaGe2", "space_group": "Pnma", "share_of_atoms": 0.6, "formation_energy_eV_per_atom": -0.631, "structure_is_from": "the Materials Project"}, {"formula": "CoGe", "space_group": "Pnma", "share_of_atoms": 0.4, "formation_energy_eV_per_atom": -0.104, "structure_is_by_analogy": true}], "energy_above_that_mixture_meV_per_atom": 120}, "notes_on_the_results": {"notes": ["The relaxed crystal is itself among the listed phases, one built by analogy with a form of BaRhGe₃.", "Only some starts reach its moments, and DFT often gives such a metal moments that the real one lacks, so this one's may not be real."]}, "run_times": {"relaxation_and_ground_state": ["The learned potential PET-OMat, first guess at the structure, which DFT may not use (5 atoms): 8 s on 4 vCPUs (Intel Xeon).", "r²SCAN single point, 12 runs: from 10 s (5 atoms, 5×5×5 k-mesh, spin-polarised) to 47 s (10 atoms, 216 k-points, spin-polarised, light settings) on 4 vCPUs (Intel Xeon), summing to 4.2 min.", "r²SCAN single point, 2 runs (10 atoms, spin-polarised): 18 s (432 k-points) and 28 s (256 k-points, light settings) on 16 vCPUs (Intel Xeon).", "r²SCAN relaxation, 4 runs (5 atoms, 400 k-points, spin-polarised): from 35 s (5 steps) to 50 s (6 steps) on 4 vCPUs (Intel Xeon), summing to 3.0 min.", "r²SCAN relaxation (10 atoms, 432 k-points, spin-polarised, 7 steps): 75 s on 16 vCPUs (Intel Xeon).", "r²SCAN single point with band energies (10 atoms, 432 k-points, bands at 179 k-points, spin-polarised): 37 s on 16 vCPUs (AMD EPYC).", "Together these used 71 vCPU-minutes."]}}